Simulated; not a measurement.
{"formula": "C4N4S4Cl2", "space_group": "Pbca", "property": "refractive index and optical absorption", "method": {"name": "r²SCAN+rVV10 by independent particles, moved to HSE06's gap, without excitons, local fields, phonons or spin–orbit coupling", "program": "dft", "known_error": "In our tests on three crystals of molecules or rare-gas atoms the refractive index was 6 to 9% too high, partly because their relaxed cells are denser than the measured ones."}, "notes": ["Local fields, which are strong in a molecule or a molecular ion, would lower the index most along its bonds, and can halve the birefringence.", "The onsets rest on HSE06's gap, which is too narrow in such crystals, and leave out excitons, which lower a real edge and so take back much of that error, or reverse it. In our two tests, that gap lay 0.3 and 0.4 eV above the measured edge of absorption.", "Coordinates of k are in the reciprocal axes of the conventional cell."], "caution": "The crystal's structure or ground state is in some doubt; see the notes after the results.", "values": {"refractive_index_at_long_wavelengths": 2.37, "electronic_permittivity": 5.69, "refractive_index_at_589_nm": 3.76, "refractive_index_at_589_nm_by_polarisation": {"along a": 3.64, "along b": 4.57, "along c": 3.06}, "birefringence_at_long_wavelengths": 0.575, "birefringence_at_589_nm": 1.508, "abbe_number": null, "onset_of_direct_absorption_at_1_per_μm_eV": 1.78, "onset_above_band_gap_eV": 0.01, "onset_of_direct_absorption_at_10_per_μm_eV": 1.99, "direct_absorption_at_589_nm_per_μm": 29, "efficiency_of_an_ideal_solar_cell_0.5_μm_thick_by_direct_absorption_percent": 26.4}, "structure": {"cell": {"a": 5.105, "b": 13.206, "c": 14.002}, "sites": [["C", "8c", 0.0642, 0.0294, 0.1399], ["C", "8c", 0.2201, 0.55, 0.0762], ["N", "8c", 0.0552, 0.601, 0.3155], ["N", "8c", 0.0969, 0.0193, 0.5278], ["S", "8c", 0.053, 0.2153, 0.1652], ["S", "8c", 0.146, 0.6794, 0.0695], ["Cl", "8c", 0.0391, 0.093, 0.8447]], "relaxed_in": "r²SCAN+rVV10", "starting_structure": "a measured one from the Crystallography Open Database"}, "ground_state": {"method": "r²SCAN+rVV10", "program": "dft", "energy_above_hull_meV_per_atom": 308, "magnetic_order": "none"}, "notes_on_the_results": {"notes": ["Every transition is moved up by 0.56 eV, which makes the least direct gap 1.78 eV, as in HSE06. That is also its band gap, to within 0.02 eV.", "The transition across r²SCAN+rVV10's least direct gap, at a point near k = (0.19, 0, 0), is weak: its Kane energy 2|p|²/m is 0.19 eV, as a mean over polarisations (0.00 along a, 0.00 along b and 0.57 along c). The first transition at that point whose mean Kane energy is 1 eV or more lies 2.91 eV higher.", "Some polarisation reaches 1 per μm at 1.78 eV, and at 2.10 eV all of them do, a spread of 0.32 eV. By axis, it is first reached at 2.10 eV along a, 1.94 eV along b and 1.78 eV along c.", "Up to 9 eV, the mean ε₂, smoothed by 0.1 eV, has 7 peaks, of which the lowest in energy and the most prominent are 12 at 2.2 eV, 2.4 at 4.7 eV, 4.3 at 5.5 eV and 5.7 at 7.4 eV.", "Light of 589 nm lies above the direct gap, so the index there is the real part of a complex one, which we haven't tested and which can change fast with the wavelength. The mean index doesn't rise from 656 nm to 486, where it is 3.32 and 0.92, so it has no Abbe number.", "The mean indices, the absorption, its onsets and the efficiency are from n and k averaged over the three principal polarisations, whose permittivities are the eigenvalues of the complex tensor. The electronic permittivity is the mean of those eigenvalues in the static limit, and so needn't be the mean index squared. At 589 nm the three polarisations have indices of 3.06, 3.64 and 4.57, and coefficients 4πk/λ of 19, 1.6 and 67 per μm. Where the polarisations differ much, a real film or powder can be far from their mean, depending on its grains' size and orientation.", "Sunlight (AM1.5G) offers 20.3 mA/cm² above the band gap of 1.77 eV, of which a film 500 nm thick on a mirror, with no reflection at its front, absorbs 19.4. With only the radiative loss of a perfect absorber with that gap, a film's efficiency would be 26.4%.", "At photon energies where a polarisation has a negative ε₁ and an ε₂ under 0.05, it reflects light and hardly absorbs it, so its k counts as zero in the absorption, the onsets and the efficiency.", "The remaining notes are on the crystal's structure and ground state.", "In our tests on crystals of molecules, so narrow a gap in r²SCAN+rVV10 was typically 25 to 40% narrower than HSE06's, which may itself be too narrow."]}, "run_times": {"this_property": ["HSE06 single point with band energies (56 atoms, 6 k-points, bands at 8 k-points): 50 s on 32 vCPUs (Intel Xeon).", "r²SCAN+rVV10 single point with independent-particle optics (56 atoms, 20 k-points, 10-point k-mesh for the optics, 337 bands, k·p interpolation between the k-points): 28 s on 16 vCPUs (AMD EPYC).", "r²SCAN+rVV10 single point with independent-particle optics (56 atoms, 20 k-points, 1 k-point for the optics, 74 empty bands): 54 s on 16 vCPUs (Intel Xeon).", "Together these used 49 vCPU-minutes."]}}